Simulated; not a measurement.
{"material": "amorphous SiO₂/largely crystalline HfO₂ with an oxide layer of 75% La and 25% Nb", "family": "dipole layers between amorphous silica and largely crystalline hafnia", "design": {"dopant": "Nb", "codopant": "La", "share": 75}, "added_cations_1e14_per_cm2": {"La": 5.44, "Nb": 1.81}, "method": "Learned potentials made this structure. NEP89 quenched the two films, and PET-MAD relaxed them, and then, with every mass set to 25 u, melted the middle of the stack at 5000 K, held it at 3200 K for 4.5 ps, cooled it to 1400 K in 9 ps and then to 100 K, and relaxed it. r²SCAN at 500 eV (PAW, Γ point, dipole correction) then relaxed it for up to 12 steps, towards 0.12 eV/Å. Atoms tagged 0 stayed where the potentials put them, and those tagged 2 moved as one body. The undoped stacks' and crystalline oxides' values were calculated beforehand in the DFT code, with the same PAW files. A threshold shift is the vacuum step of a blank, which is the same stack with a layer of HfO₂, less this stack's.", "check_against_measurements": "This method missed its check: for six elements, differences between mean shifts were 0.32 V off, where 0.25 was allowed and predicting no change gives 0.44. That supports a large change's direction, and not its size. The other quantities are unchecked. No measured shift was compared for Nb.", "limits": "There is no silicon channel, gate metal or fixed charge, and the layer was put at the interface by hand. The potentials have no explicit long-range electrostatics. PET-MAD's energies favour large dipoles more than r²SCAN's do, so it probably exaggerates differences between layers. The slab's free faces can set its gap. The melt's height is fixed by an assumed volume for each oxide, which the added thickness mostly repeats.", "note": "This is one small glass. Its step scatters from glass to glass by 0.6 to 1.2 V, depending on the layer, so only the mean of many is a prediction. A state's shares are as the DFT code divides it among the atoms, and another division would give other shares.", "zero_of_the_shifts": "The blank only adds HfO₂ to HfO₂, which should shift nothing, yet its vacuum step lies 0.26 ± 0.05 V from that of the stack with no layer, for an unknown cause. So the zero of these shifts is unsure by about that much, and those from the blank were mostly more negative than the measured ones.", "threshold_shift_of_all_cells_V": {"mean": -0.548, "standard_error": 0.065, "cells": 128, "mean_from_the_stack_with_no_layer": -0.283}, "r2SCAN": {"vacuum_step_hafnia_less_silica_eV": -0.3, "slab_gap_eV": 3.098, "highest_filled_state_shares": {"O": 0.95, "Si": 0.0, "Hf": 0.04, "La": 0.0, "Nb": 0.0}, "lowest_empty_state_shares": {"O": 0.33, "Si": 0.01, "Hf": 0.0, "La": 0.03, "Nb": 0.62}, "threshold_shift_V": -1.318, "largest_force_left_eV_per_angstrom": 0.085, "dopants": {"La": {"effective_coordination_number": 5.67, "oxygen_bond_angstrom": 2.437, "share_of_its_oxygens_on_Si": 0.3, "share_of_its_oxygens_on_Hf": 0.67}, "Nb": {"effective_coordination_number": 4.77, "oxygen_bond_angstrom": 1.925, "share_of_its_oxygens_on_Si": 0.6, "share_of_its_oxygens_on_Hf": 0.1}}, "Si_O_Si_bridges": 41, "oxygens_on_one_Si": 14, "O_O_bonds": 0}, "structure_from_the_learned_potentials": {"cell_angstrom": [10.5, 10.5, 30.0], "elements": "O O O O O O Si Si O Si Si O Si Si O O O Si O O O O O Si O Si O O O O O O Si O O Si Si Si O Si O O O O Si O O O Si O O Si Si Si O Si O O O Si O Si O O O Si O O O Si O O O Hf O Hf O O Hf O O O O O Hf Hf O O O O O O Hf O Hf O O O O Hf O O O O O O Hf Hf Hf Hf O O Hf O O O Hf Hf O O O Hf O O O Hf Hf Hf O Hf O O O Hf Hf O O Hf O O O O O Hf O O La O La Nb La O O O O O La Nb O O La O O O O La", "tags": "0100101101011100000011111000011001011101100101010000111000100011111111112112211222121222121121121111222111121211222221222121222221211211121121111111111111111111111111", "positions_angstrom": [[6.141, 8.973, 7.615], [10.255, 4.155, 12.255], [9.391, 1.949, 9.374], [10.166, 5.298, 6.568], [0.647, 7.596, 10.122], [6.963, 2.756, 8.727], [8.347, 3.189, 9.448], [1.767, 3.25, 17.16], [1.742, 6.793, 5.796], [4.276, 8.704, 10.796], [8.683, 5.002, 7.175], [8.815, 0.378, 11.551], [8.77, 3.567, 12.42], [1.89, 9.372, 12.654], [5.403, 3.307, 6.769], [3.148, 7.397, 7.973], [1.824, 9.548, 8.298], [3.17, 6.574, 6.569], [3.683, 3.306, 8.747], [4.172, 9.455, 9.364], [5.36, 9.38, 11.799], [4.156, 7.79, 13.58], [9.097, 7.065, 11.83], [3.475, 3.472, 10.376], [4.571, 7.127, 10.526], [0.199, 6.823, 6.319], [8.494, 9.266, 6.891], [4.538, 7.1, 5.84], [6.724, 8.22, 5.319], [1.871, 6.749, 15.794], [2.208, 4.811, 13.476], [7.877, 6.436, 6.953], [0.592, 8.653, 8.885], [2.065, 4.181, 10.838], [10.077, 9.801, 9.368], [9.021, 0.402, 9.906], [0.147, 7.603, 11.658], [7.164, 6.982, 15.15], [7.638, 0.006, 9.129], [7.753, 6.277, 12.243], [3.087, 4.204, 17.24], [3.407, 5.007, 6.82], [8.854, 4.558, 8.748], [1.12, 6.721, 12.572], [5.357, 8.448, 6.258], [7.927, 4.831, 13.06], [4.016, 9.436, 6.6], [3.562, 2.052, 11.161], [8.147, 7.855, 6.109], [7.968, 3.675, 6.489], [6.979, 1.038, 6.782], [7.304, 10.127, 7.602], [3.033, 1.81, 12.715], [5.365, 5.763, 10.241], [8.474, 2.245, 13.313], [4.506, 4.257, 7.736], [0.11, 7.644, 7.721], [5.345, 5.358, 8.649], [6.981, 7.056, 13.467], [3.329, 9.028, 8.048], [9.567, 7.525, 5.341], [6.842, 2.643, 7.117], [8.038, 3.394, 11.004], [7.322, 10.219, 13.802], [2.803, 8.786, 11.461], [8.603, 0.579, 13.185], [4.665, 4.472, 10.964], [9.62, 0.135, 14.408], [6.826, 6.013, 10.945], [1.376, 4.033, 12.326], [0.347, 9.17, 12.146], [1.565, 2.502, 12.792], [10.358, 3.602, 24.679], [3.359, 9.315, 19.202], [6.155, 2.89, 16.278], [10.356, 10.292, 23.153], [5.107, 9.174, 22.866], [6.826, 2.555, 20.52], [5.187, 6.676, 20.517], [5.106, 6.452, 22.667], [5.107, 3.922, 22.857], [6.855, 3.603, 24.676], [1.602, 5.307, 19.17], [8.606, 9.178, 22.861], [5.111, 1.482, 20.548], [6.857, 5.041, 23.147], [10.359, 6.408, 24.619], [10.354, 1.159, 24.63], [10.45, 2.561, 20.811], [1.606, 9.172, 22.862], [10.293, 5.288, 21.017], [4.902, 5.432, 18.871], [1.606, 7.7, 24.25], [3.313, 2.58, 20.823], [3.385, 4.051, 19.375], [8.608, 3.927, 22.864], [8.614, 8.047, 18.846], [4.144, 2.342, 13.726], [7.096, 10.204, 17.115], [6.916, 9.352, 19.265], [5.114, 1.201, 22.669], [8.607, 6.455, 22.664], [3.354, 8.848, 24.681], [8.641, 0.058, 19.217], [3.334, 0.033, 20.966], [1.591, 10.491, 18.99], [8.572, 6.661, 20.503], [1.607, 2.453, 24.255], [8.434, 9.584, 15.819], [5.106, 7.702, 24.253], [3.304, 7.794, 20.539], [10.455, 0.033, 21.016], [10.359, 5.039, 23.147], [3.357, 6.406, 24.622], [1.611, 6.45, 22.664], [10.355, 8.85, 24.678], [3.357, 10.287, 23.152], [10.299, 9.321, 19.326], [6.856, 6.409, 24.622], [6.857, 8.851, 24.679], [8.608, 1.207, 22.67], [1.631, 1.362, 20.563], [1.609, 3.92, 22.86], [8.662, 7.528, 15.528], [3.358, 3.6, 24.678], [3.358, 5.038, 23.148], [8.606, 7.705, 24.249], [5.108, 2.455, 24.252], [3.359, 1.158, 24.622], [8.588, 1.539, 20.549], [1.603, 1.2, 22.672], [10.086, 9.409, 16.953], [6.873, 5.386, 20.866], [6.857, 10.293, 23.154], [10.39, 3.987, 19.35], [10.31, 7.853, 20.786], [5.077, 0.063, 19.03], [8.607, 2.454, 24.256], [3.438, 5.315, 21.026], [1.66, 2.753, 18.819], [6.861, 1.16, 24.63], [8.99, 5.467, 18.802], [8.832, 2.781, 18.887], [1.545, 6.725, 20.566], [6.223, 8.27, 15.474], [1.299, 7.895, 18.732], [6.89, 3.937, 18.448], [6.698, 5.695, 15.95], [5.055, 1.019, 16.793], [5.45, 9.107, 13.749], [1.605, 10.19, 15.962], [4.1, 5.754, 14.886], [5.205, 8.034, 18.835], [2.036, 1.91, 16.316], [4.844, 2.656, 18.804], [1.895, 8.645, 14.112], [4.185, 6.729, 16.974], [2.536, 6.635, 14.066], [6.887, 7.896, 20.726], [4.574, 10.303, 14.704], [10.394, 6.606, 17.183], [3.366, 9.246, 17.159], [2.508, 0.304, 13.009], [0.373, 4.112, 17.122], [6.795, 0.052, 20.98], [5.538, 3.991, 14.433]]}, "structure_after_r2SCAN": {"cell_angstrom": [10.5, 10.5, 30.0], "elements": "O O O O O O Si Si O Si Si O Si Si O O O Si O O O O O Si O Si O O O O O O Si O O Si Si Si O Si O O O O Si O O O Si O O Si Si Si O Si O O O Si O Si O O O Si O O O Si O O O Hf O Hf O O Hf O O O O O Hf Hf O O O O O O Hf O Hf O O O O Hf O O O O O O Hf Hf Hf Hf O O Hf O O O Hf Hf O O O Hf O O O Hf Hf Hf O Hf O O O Hf Hf O O Hf O O O O O Hf O O La O La Nb La O O O O O La Nb O O La O O O O La", "tags": "0100101101011100000011111000011001011101100101010000111000100011111111112112211222121222121121121111222111121211222221222121222221211211121121111111111111111111111111", "positions_angstrom": [[6.141, 8.973, 7.615], [10.292, 4.189, 12.147], [9.391, 1.949, 9.374], [10.166, 5.298, 6.568], [0.718, 7.586, 10.086], [6.963, 2.756, 8.727], [8.349, 3.187, 9.444], [1.941, 3.38, 16.819], [1.742, 6.793, 5.796], [4.319, 8.696, 10.776], [8.683, 5.002, 7.175], [8.875, 0.422, 11.509], [8.82, 3.613, 12.37], [1.917, 9.392, 12.608], [5.403, 3.307, 6.769], [3.148, 7.397, 7.973], [1.824, 9.548, 8.298], [3.17, 6.574, 6.569], [3.683, 3.306, 8.747], [4.172, 9.455, 9.364], [5.485, 9.376, 11.663], [4.235, 7.884, 13.462], [9.134, 7.096, 11.702], [3.499, 3.466, 10.369], [4.556, 7.106, 10.521], [0.199, 6.823, 6.319], [8.494, 9.266, 6.891], [4.538, 7.1, 5.84], [6.724, 8.22, 5.319], [2.093, 6.738, 15.66], [2.267, 4.809, 13.402], [7.877, 6.436, 6.953], [0.592, 8.653, 8.885], [2.096, 4.198, 10.776], [10.077, 9.801, 9.368], [9.031, 0.408, 9.885], [0.192, 7.604, 11.612], [7.284, 7.033, 14.998], [7.638, 0.006, 9.129], [7.803, 6.318, 12.135], [3.278, 4.303, 16.902], [3.407, 5.007, 6.82], [8.854, 4.558, 8.748], [1.134, 6.695, 12.515], [5.357, 8.448, 6.258], [8.006, 4.903, 12.987], [4.016, 9.436, 6.6], [3.579, 2.044, 11.14], [8.147, 7.855, 6.109], [7.968, 3.675, 6.489], [6.979, 1.038, 6.782], [7.304, 10.127, 7.602], [3.039, 1.833, 12.698], [5.372, 5.76, 10.233], [8.532, 2.304, 13.27], [4.506, 4.257, 7.736], [0.11, 7.644, 7.721], [5.345, 5.358, 8.649], [7.031, 7.124, 13.327], [3.329, 9.028, 8.048], [9.567, 7.525, 5.341], [6.842, 2.643, 7.117], [8.026, 3.413, 10.989], [7.445, 10.25, 13.708], [2.847, 8.82, 11.431], [8.701, 0.649, 13.124], [4.698, 4.46, 10.965], [9.761, 0.22, 14.293], [6.855, 6.026, 10.864], [1.407, 4.062, 12.263], [0.383, 9.172, 12.083], [1.57, 2.526, 12.723], [10.525, 3.752, 24.324], [3.506, 9.44, 18.914], [6.354, 2.946, 15.974], [10.524, 10.442, 22.799], [5.274, 9.324, 22.512], [7.001, 2.698, 20.163], [5.36, 6.817, 20.192], [5.273, 6.602, 22.313], [5.274, 4.072, 22.503], [7.022, 3.753, 24.322], [1.756, 5.46, 18.794], [8.774, 9.327, 22.506], [5.279, 1.643, 20.212], [7.024, 5.191, 22.793], [10.526, 6.558, 24.264], [10.522, 1.309, 24.276], [10.622, 2.709, 20.473], [1.773, 9.322, 22.507], [10.467, 5.422, 20.661], [5.068, 5.579, 18.542], [1.773, 7.85, 23.896], [3.47, 2.732, 20.479], [3.554, 4.195, 19.027], [8.775, 4.077, 22.51], [8.749, 8.174, 18.52], [4.165, 2.373, 13.684], [7.209, 10.304, 16.864], [7.065, 9.496, 18.961], [5.282, 1.351, 22.315], [8.774, 6.604, 22.31], [3.521, 8.998, 24.326], [8.807, 0.191, 18.892], [3.478, 0.18, 20.625], [1.749, 10.646, 18.616], [8.726, 6.794, 20.163], [1.774, 2.603, 23.901], [8.569, 9.643, 15.652], [5.273, 7.851, 23.899], [3.475, 7.931, 20.243], [10.632, 0.18, 20.666], [10.526, 5.189, 22.793], [3.524, 6.556, 24.268], [1.778, 6.599, 22.31], [10.522, 8.999, 24.323], [3.524, 10.436, 22.798], [10.456, 9.452, 19.013], [7.023, 6.559, 24.267], [7.024, 9.0, 24.325], [8.775, 1.357, 22.315], [1.794, 1.513, 20.212], [1.776, 4.07, 22.506], [8.786, 7.587, 15.296], [3.525, 3.75, 24.323], [3.525, 5.188, 22.793], [8.773, 7.854, 23.895], [5.275, 2.605, 23.897], [3.526, 1.308, 24.268], [8.758, 1.685, 20.201], [1.77, 1.35, 22.318], [10.24, 9.462, 16.735], [7.04, 5.524, 20.513], [7.024, 10.442, 22.8], [10.553, 4.109, 19.001], [10.464, 7.98, 20.446], [5.216, 0.205, 18.723], [8.774, 2.604, 23.902], [3.586, 5.457, 20.671], [1.824, 2.896, 18.478], [7.028, 1.31, 24.275], [9.158, 5.592, 18.458], [9.012, 2.901, 18.533], [1.714, 6.85, 20.224], [6.313, 8.292, 15.354], [1.512, 8.059, 18.443], [7.064, 4.078, 18.089], [6.825, 5.739, 15.787], [5.13, 1.171, 16.519], [5.575, 9.144, 13.61], [1.733, 10.309, 15.811], [4.275, 5.801, 14.588], [5.362, 8.184, 18.549], [2.228, 2.02, 16.014], [5.015, 2.809, 18.475], [1.942, 8.631, 14.032], [4.403, 6.911, 16.691], [2.655, 6.644, 13.919], [7.053, 8.038, 20.419], [4.703, 10.388, 14.488], [10.586, 6.722, 16.916], [3.553, 9.36, 16.87], [2.492, 0.333, 13.002], [0.541, 4.219, 16.756], [6.958, 0.211, 20.641], [5.656, 4.03, 14.193]]}, "run_times": ["melt and quench of 2 cells with the learned potential PET-MAD, 64 runs (166 atoms): 2,450 to 6,468 s each on 4 vCPUs (AMD EPYC, Intel Xeon).", "r²SCAN relaxation, 128 runs (166 atoms): 124 to 1,191 s each on 16 vCPUs (AMD EPYC, Intel Xeon).", "HSE06 single point, 4 runs (166 atoms): 526 to 824 s each on 16 vCPUs (AMD EPYC, Intel Xeon)."]}